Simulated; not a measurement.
{"formula": "PbSe", "space_group": "Fm-3m", "property": "relaxed structure and formation energy", "method": {"name": "r²SCAN+rVV10", "program": "dft"}, "notes": ["A learned potential took the relaxation's first steps, and DFT finished it. No distortion of lower symmetry was looked for, except any that an order of spins or orbitals brings, so the crystal may be unstable against one.", "The hull is built from a list of measured and predicted phases of these elements, in the same method. Most of those were relaxed by a learned potential and then loosely by DFT, which in a few left the potential's cell as it was.", "Without spin–orbit coupling, which lowers free atoms of Tl, Pb, Bi and Po, the cohesive energy is too high.", "The formation energy is relative to fcc Pb and trigonal Se.", "Without spin–orbit coupling, the gap in r²SCAN+rVV10 of a compound of Pb, Bi or Po can be far wider than the real one, as it is in PbTe and Bi₂Te₃.", "With spin–orbit coupling a gap in r²SCAN+rVV10 is usually too narrow, so it needn't be nearer the real one than the gap without."], "caution": "Some of these results are doubtful; see the notes after them.", "structure": {"cell": {"a": 6.14}, "sites": [["Pb", "4a", 0, 0, 0], ["Se", "4b", 0.5, 0.5, 0.5]], "relaxed_in": "r²SCAN+rVV10", "before_relaxation": {"source": "a calculated one from the Open Quantum Materials Database", "space_group": "I4/mmm", "cell": {"a": 4.347, "c": 25.452}, "sites": [["Pb", "2a", 0, 0, 0], ["Pb", "4e", 0, 0, 0.383], ["Se", "2b", 0, 0, 0.5], ["Se", "4e", 0, 0, 0.1195]]}}, "values": {"formation_energy_eV_per_atom": -0.669, "energy_above_hull_meV_per_atom": 0, "cohesive_energy_eV_per_atom": 3.57, "band_gap_eV": 0.56, "gap_is_direct": true, "least_direct_gap_eV": 0.56, "density_g_per_cm3": 8.21, "volume_Å3_per_atom": 28.94, "magnetic_order": "none", "formation_energy_with_spin_orbit_eV_per_atom": -0.563, "band_gap_with_spin_orbit_eV": 0.0, "states_at_fermi_level_with_spin_orbit_per_eV_per_atom": 0.001, "dimensions_of_bonding": 3, "is_polar": false, "nearest_neighbours_Å": {"Pb–Se": 3.07}, "neighbours": {"Pb": "6 Se at 3.07 Å [PbSe₆ octahedron]", "Se": "6 Pb at 3.07 Å"}, "lowest_mixture_of_other_formulas": [{"formula": "PbSe2", "space_group": "I4/mcm", "share_of_atoms": 0.75, "formation_energy_eV_per_atom": -0.416, "structure_is_from": "the Materials Project"}, {"formula": "Pb", "share_of_atoms": 0.25}], "energy_above_that_mixture_meV_per_atom": -358}, "measured": ["Measured at 298 K: a = 6.121 Å (Noda et al., Acta Crystallographica C, 1987; COD 9011360). The relaxed volume is 0.9% larger.", "The measured enthalpy of formation is −0.514 ± 0.031 eV per atom, by oxide-melt solution calorimetry, taken here to be of the form with space group Fm-3m (Deore et al., American Mineralogist, 2008).", "The measured band gap is 0.145 eV, at 4.2 K, by magneto-optical Landau-level spectroscopy, on a film, taken here to be of the form with space group Fm-3m (Krizman et al., arXiv:1810.10490, 2018).", "The measured slope of the gap with temperature is 0.45 meV/K, from a linear fit shared with its tin alloys, from 77 to 300 K, by optical transmission, on a single-crystal film (Strauss, Physical Review, 1967).", "The measured distance between the levels that may invert is 0.145 eV, at 4.2 K, by magneto-optical Landau-level spectroscopy, on a film (Krizman et al., arXiv:1810.10490, 2018).", "The measured topological class is trivial, by scanning tunnelling spectroscopy and photoemission, on a single crystal (Gyenis et al., arXiv:1306.0043, 2013).", "The measured electron mass is 0.04 ± 0.008 mₑ, the transverse mass, at 4 K (quoted by Egerton, thesis, 1968).", "The measured hole mass is 0.034 ± 0.007 mₑ, the transverse mass, at 4 K (quoted by Egerton, thesis, 1968).", "The measured positron lifetime in the perfect crystal is 220 ps (quoted by Kuriplach and Barbiellini, arXiv:1308.5808, 2013).", "The measured bulk modulus is 47.9 GPa, at 298 K, by neutron diffraction under pressure, on a powder (Knight et al., 2022).", "Another published value of the bulk modulus is 54.1 GPa, at 300 K (quoted by Zhang et al., Physical Review B, 2009).", "The measured isotropic shear modulus is 26.2 GPa (quoted by Toher et al., arXiv:1611.05714, 2016).", "The measured isotropic Poisson's ratio is 0.291 (quoted by Toher et al., arXiv:1611.05714, 2016).", "The measured hardness is 0.44 GPa, a Vickers hardness, under about 2 N, by indentation, on a polycrystal (Schmidt, thesis, 2014).", "The measured Debye temperature is about 153 K, from the low-temperature heat capacity, on a polycrystal (Pan et al., arXiv:1604.03822, 2016).", "The measured melting point is 1351 K (quoted by Mousatov and Hartnoll, arXiv:1908.04792, 2019).", "The measured heat capacity is 25.1 J/(K·mol of atoms), at 298 K (quoted by the CRC Handbook of Chemistry and Physics, 2000).", "The measured standard entropy is 51.25 J/(K·mol of atoms), at 298 K (quoted by the CRC Handbook of Chemistry and Physics, 2000).", "The measured linear thermal expansion is 19.4 × 10⁻⁶/K, at room temperature (quoted by Shi et al., Applied Physics Letters, 2000).", "The measured Grüneisen parameter is 2, at 298 K, by neutron diffraction, on a powder (Knight et al., Materials Advances, 2022).", "The measured thermal conductivity of the lattice is about 1.9 W/(m K), at room temperature, by laser flash, on a single crystal (Androulakis et al., arXiv:1108.2109, 2011).", "The measured static permittivity is 210 (quoted by Weerdenburg et al., The Journal of Physical Chemistry C, 2024).", "The measured electronic permittivity is 23, from the refractive index (quoted by Egerton, thesis, 1968).", "The measured electron mobility is 1000 cm²/(V s), at 295 K, by the Hall effect, on a single crystal (quoted by Egerton, thesis, 1968).", "The measured hole mobility is 930 cm²/(V s), at 295 K, by the Hall effect, on a single crystal (quoted by Egerton, thesis, 1968).", "The measured elastic constants are C₁₁ = 123.7 GPa, C₁₂ = 19.3 GPa and C₄₄ = 15.9 GPa, at 300 K (quoted by Zhang et al., Physical Review B, 2009).", "A measured enthalpy of formation is usually for about 298 K, and from the elements in their standard states. It includes zero-point motion and the heat that the compound and its elements take up from 0 K, which a calculated formation energy leaves out.", "A measured gap includes the effects of vibrations and of spin–orbit coupling, which usually narrow it, and an optical one is lower again by the exciton's binding. Where the gap is indirect, a value that isn't said to be direct or indirect may be the lowest direct gap.", "Measured: band gap 0.26 eV (rocksalt, direct).", "Measured: band gap 0.28 eV (cubic, direct).", "Measured: band gap 0.27 eV (cubic, 300 K).", "Measured: cohesive energy 523 kJ/mol (heats of formation).", "Measured: density 8120 kg/m³, or 8.12 g/cm³.", "Measured: density 8.274 g/cm³ (NaCl type, 300 K).", "Measured: density 8.269 g/cm³ (clausthalite, X-ray).", "Measured: formation enthalpy -25.1 kcal/mol, or -0.544 eV/atom (298 K, hot-zone calorimetry).", "Measured: formation enthalpy -102.9 kJ/mol (298 K).", "Measured: smallest direct gap 0.29 eV (rocksalt, 300 K).", "Measured: smallest direct gap 0.29 eV (rocksalt, 300 K, direct).", "Measured: volume 28.71 Å³/atom (diffraction).", "Measured: volume 28.67 Å³/atom (298 K, diffraction).", "Measured: volume 28.45 Å³/atom (120 K, diffraction)."], "notes_on_the_results": {"notes": ["The values with spin–orbit coupling rest on a further run, with no atom moved. All the others leave it out. In our tests on four compounds of Pb, formation energies lay 0.12 eV per atom below measured enthalpies on average without the coupling, and 0.03 below with it. The states at the Fermi level that it has with the coupling are averaged over about 0.1 eV, and the mesh of k-points doesn't resolve so few.", "With a gap as narrow as this crystal's, r²SCAN+rVV10 can put the wrong valley lowest, as it does in Ge.", "The crystal's relaxation moved far from the starting structure.", "The crystal's relaxation began in space group I4/mmm with 6 atoms in the primitive cell, and ended within 0.03 Å of the higher symmetry of space group Fm-3m.", "Through its 6 Se, Pb shares edges with 12 Pb, and corners with 6 Pb (Pb–Se–Pb 180°).", "An estimate puts this formula's other structure higher. It rests on a stored DFT result in the DFT code's r²SCAN+rVV10. The nearest is in space group Cmcm, and is estimated to lie about 35 meV per atom higher.", "The relaxed crystal is itself among the listed phases, one from the Materials Project, and the Materials Project or the COD lists a sample in its space group.", "No moments survive from a start with parallel spins.", "The band gap is direct, at L.", "With spin–orbit coupling any gap is at most 0.03 eV."], "on_the_method": {"known_error": "On compounds with a large volume per atom in our tests, it missed measured formation enthalpies by 0.06 eV per atom and volumes by 1.7% on average. Its competing phases and elements may have used any of our builds. Put on one zero, their energies agreed within 0.13 meV per atom in nine of ten, but about one magnetic run in fifty ended in another state."}}, "run_times": {"relaxation_and_ground_state": ["The learned potential PET-MAD, first guess at the structure, which DFT may not use (6 atoms): 11 s on 4 vCPUs (AMD EPYC).", "r²SCAN+rVV10 single point, 4 runs: from 4 s (2 atoms, 6×6×6 k-mesh, spin-polarised) to 6 s (6 atoms, 49 k-points, spin-polarised) on 4 vCPUs (Intel Xeon), summing to 18 s.", "r²SCAN+rVV10 relaxation, 4 runs: from 4 s (2 atoms, 7×7×7 k-mesh, 2 steps) to 15 s (6 atoms, 49 k-points, 11 steps) on 4 vCPUs (Intel Xeon), summing to 37 s.", "r²SCAN+rVV10 single point with band energies, 2 runs (2 atoms, 7×7×7 k-mesh): 5 s (bands at 3 k-points) and 6 s (bands at 73 k-points) on 4 vCPUs (Intel Xeon).", "r²SCAN+rVV10+SOC single point with band energies (2 atoms, 6×6×6 k-mesh, bands at 6 k-points): 5 s on 4 vCPUs (Intel Xeon).", "r²SCAN+rVV10+SOC single point with density of states (2 atoms, 13×13×13 k-mesh): 17 s on 4 vCPUs (Intel Xeon).", "Together these used 6.6 vCPU-minutes."]}}